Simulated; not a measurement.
{"formula": "BiZr4N2S", "space_group": "P-6m2", "property": "relaxed structure and formation energy", "method": {"name": "r²SCAN", "program": "dft", "known_error": "On compounds other than oxides and halides in our tests, it missed measured formation enthalpies by 0.06 eV per atom and volumes by 1.6% on average. Its competing phases and elements may have used any of our builds. Put on one zero, their energies agreed within 0.13 meV per atom in nine of ten, but about one magnetic run in fifty ended in another state."}, "notes": ["A learned potential took the relaxation's first steps, and DFT finished it. No distortion of lower symmetry was looked for, except any that an order of spins or orbitals brings, so the crystal may be unstable against one.", "The values with spin–orbit coupling rest on a further run, with no atom moved. All the others leave it out.", "The hull is built from a list of measured and predicted phases of these elements, in the same method. Most of those were relaxed by a learned potential and then loosely by DFT, which in a few left the potential's cell as it was.", "In our tests the cohesive energies of 22 transition metals missed by 0.4 eV per atom on average, and a compound carries its elements' errors in proportion.", "Without spin–orbit coupling, which lowers free atoms of Tl, Pb, Bi and Po, the cohesive energy is too high.", "The states at the Fermi level are averaged over about 0.1 eV.", "A label such as Zr1 counts that element's sites, in the structure's order.", "Our list of phases has no other structure of this formula, so none was compared."], "structure": {"cell": {"a": 3.46, "c": 12.77}, "sites": [["Bi", "1a", 0, 0, 0], ["Zr", "2g", 0, 0, 0.3586], ["Zr", "2h", "1/3", "2/3", 0.1804], ["N", "2i", "2/3", "1/3", 0.2694], ["S", "1d", "1/3", "2/3", 0.5]], "relaxed_in": "r²SCAN", "before_relaxation": {"source": "a calculated one from the Open Quantum Materials Database", "space_group": "P-6m2", "cell": {"a": 3.437, "c": 13.017}, "sites": [["Bi", "1a", 0, 0, 0], ["Zr", "2g", 0, 0, 0.3612], ["Zr", "2h", "1/3", "2/3", 0.1827], ["N", "2i", "2/3", "1/3", 0.2704], ["S", "1d", "1/3", "2/3", 0.5]]}}, "values": {"formation_energy_eV_per_atom": -1.443, "energy_above_hull_meV_per_atom": 118, "cohesive_energy_eV_per_atom": 6.14, "band_gap_eV": 0.0, "states_at_fermi_level_per_eV_per_atom": 0.44, "unenhanced_sommerfeld_coefficient_mJ_per_K2_per_mol_of_atoms": 1.04, "density_g_per_cm3": 7.95, "volume_Å3_per_atom": 16.55, "magnetic_order": "none", "formation_energy_with_spin_orbit_eV_per_atom": -1.435, "band_gap_with_spin_orbit_eV": 0.0, "states_at_fermi_level_with_spin_orbit_per_eV_per_atom": 0.46, "dimensions_of_bonding": 3, "is_polar": false, "nearest_neighbours_Å": {"Zr–N": 2.3, "Zr–S": 2.69, "Bi–Zr": 3.05}, "neighbours": {"Bi": "6 Zr at 3.05 Å and 6 Bi at 3.46 Å", "Zr1": "3 N at 2.30 Å, 3 S at 2.69 Å and 10 Zr (3 at 3.03, 6 at 3.46 and 1 at 3.61 Å) [ZrN₃S₃ octahedron, angles 80 to 98°]", "Zr2": "3 N at 2.30 Å, 9 Zr (3 at 3.03 and 6 at 3.46 Å) and 3 Bi at 3.05 Å", "N": "6 Zr at 2.30 Å", "S": "6 Zr at 2.69 Å"}, "lowest_mixture_of_other_formulas": [{"formula": "ZrN", "space_group": "P6_3/mmc", "share_of_atoms": 0.5, "formation_energy_eV_per_atom": -1.953, "structure_is_from": "our own calculations"}, {"formula": "ZrBi", "space_group": "Cmcm", "share_of_atoms": 0.25, "formation_energy_eV_per_atom": -0.477, "structure_is_from": "the Materials Project"}, {"formula": "ZrS", "space_group": "P-6m2", "share_of_atoms": 0.25, "formation_energy_eV_per_atom": -1.859, "structure_is_by_analogy": true}], "energy_above_that_mixture_meV_per_atom": 118}, "notes_on_the_results": {"notes": ["Through its 3 N and 3 S, Zr1 shares a face with 1 Zr, edges with 9 Zr, and corners with 9 Zr (Zr–N/S–Zr 136 to 180°). Through its 3 N, Zr2 shares edges with 3 Zr, and corners with 9 Zr (Zr–N–Zr 98 to 180°). That count leaves out Bi.", "The formation energy is relative to rhombohedral Bi, ω-Zr (lower in r²SCAN than its usual form), N₂ molecules and orthorhombic S₈.", "The ZrN in the mixture lies 16 meV per atom below a measured form, which is in space group Fm-3m (COD 1538058).", "No lower state came from starting with parallel spins. The first, coarse run had moments, which died in the relaxation."]}, "run_times": {"relaxation_and_ground_state": ["The learned potential PET-MAD, first guess at the structure, which DFT may not use (8 atoms): 14 s on 4 vCPUs (AMD EPYC).", "r²SCAN single point, 5 runs (8 atoms): from 8 s (300 k-points, light settings) to 22 s (98 k-points, spin-polarised) on 4 vCPUs (Intel Xeon), summing to 72 s.", "r²SCAN relaxation, 2 runs (8 atoms, 363 k-points, spin-polarised): 20 s (9 steps) and 21 s (10 steps) on 16 vCPUs (Intel Xeon).", "r²SCAN single point with band energies (8 atoms, 363 k-points, bands at 180 k-points): 24 s on 4 vCPUs (Intel Xeon).", "r²SCAN single point with density of states (8 atoms, 243 k-points, 1,944-point k-mesh for the density of states): 22 s on 4 vCPUs (Intel Xeon).", "r²SCAN+SOC single point with density of states (8 atoms, 243 k-points, 1,944-point k-mesh for the density of states): 39 s on 16 vCPUs (Intel Xeon).", "Together these used 30 vCPU-minutes."]}}